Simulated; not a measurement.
{"formula": "Mn2Se3", "space_group": "R-3m", "property": "orbital make-up of the electronic states", "method": {"name": "r²SCAN+rVV10, with Löwdin's projections of the states", "program": "our DFT code", "known_error": "In our tests on 61 crystals, our DFT code and VASP agreed within 0.05 eV on a centre and 1 point on a share nine times in ten, but another choice of orbitals often changes a share by 10 to 60% of itself, and typically moves a centre by 0.1 eV, or by 0.3 for an early metal's d and 0.7 for a metal's p."}, "notes": ["Our DFT code projects the states on free atoms' orbitals, made orthogonal by Löwdin's method, and our own script averages over energy, so counts and shares are approximate.", "A shell's centre is the mean energy of the middle 80% of its filled states, over all its element's atoms, and its marks are the means around their 10% and 90% points. Its count includes its share of the bonds, so a formally empty shell has one too.", "Energies are from the Fermi level, and states are counted down to −12 eV, or −17 for Se 4p. A shell may have gaps between its marks, so its centre is a mean and needn't be a level. Weight in a distant band can pull a mark far out, and the centre too.", "Densities of states are of both spins, and are converged to about 5%, except beside narrow peaks and in dips. Those at the Fermi level are averaged over about 0.1 eV, so beside a steep edge they take in its tail.", "The rest of the states lies in shells that aren't named, such as most elements' outer s, or in no orbital, as between the atoms. Most metals' empty p shells aren't projected on, so their neighbours' counts and shares take in part of that weight.", "These states are calculated without spin–orbit coupling, which would split Se 4p.", "The remaining notes are on the crystal's structure and ground state.", "Without a U, r²SCAN+rVV10 can turn an insulating sulfide or selenide with moments into a metal, as r²SCAN did GaV₄S₈ in our tests, though most such metals had no gap in HSE06 either.", "r²SCAN+rVV10 can give a metal moments that are too large, or that the real one lacks, and can choose the wrong order.", "r²SCAN's large moments on Mn made several metals' volumes over 5% too large in our tests."], "caution": "The crystal's structure or ground state is in some doubt; see the notes after the results.", "values": {"filled_shells": {"Mn 3d": {"electrons_per_atom": 5.3, "centre_eV": -3.65, "lower_mark_eV": -5.0, "upper_mark_eV": -1.9}, "Se 4p": {"electrons_per_atom": 4.7, "centre_eV": -3.29, "lower_mark_eV": -5.5, "upper_mark_eV": -1.1}}, "states_at_the_fermi_level_per_eV_per_atom": 0.23, "mean_states_per_eV_per_atom_in_ranges_from_the_fermi_level": {"−1.5 to 0 eV": 0.4, "−0.3 to 0 eV": 0.25, "0 to 0.3 eV": 0.27, "0 to 1.5 eV": 0.52}, "shares_at_the_fermi_level_percent": {"Se 4p": 72, "Mn 3d": 22, "the rest": 6}, "states_at_the_fermi_level_per_eV_per_atom_of_its_element": {"Mn 3d": 0.13, "Se 4p": 0.27}}, "structure": {"cell": {"a": 3.668, "c": 26.711}, "sites": [["Mn", "6c", 0, 0, 0.3953], ["Se", "3a", 0, 0, 0], ["Se", "6c", 0, 0, 0.2221]], "relaxed_in": "r²SCAN+rVV10", "starting_structure": "a calculated one from the Alexandria database"}, "ground_state": {"method": "r²SCAN+rVV10", "program": "our DFT code", "energy_above_hull_meV_per_atom": 34, "magnetic_order": "ferromagnetic"}, "notes_on_the_results": {"notes": ["Within 1.5 eV of the Fermi level the density of states, per eV and atom and averaged over about 0.1 eV, is highest (1.03) at +1.45 eV. Within 1.5 eV of the Fermi level it is lowest (0.23) at the Fermi level.", "The remaining notes are on the crystal's structure and ground state.", "Another structure of this formula, one from Alexandria in space group C2/m, lies 28 meV per atom below the crystal.", "The Mn ions lie on a symmetry axis and, by a rough count from the net moment, may have their d level partly filled, and no run started from a Jahn–Teller distortion that alternates from ion to ion. So r²SCAN+rVV10 could have missed a gap that needs such a distortion, or an order of the orbitals or charges."]}, "run_times": {"this_property": ["Our DFT code, r²SCAN+rVV10 single point with density of states (5 atoms, 11×11×11 k-mesh, 21×21×21 k-mesh for the density of states, spin-polarised): 65 s on 16 vCPUs (Intel Xeon)."]}}